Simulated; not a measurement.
{"formula": "NaSrCd2F8", "space_group": "Pmmm", "property": "magnetic ordering temperature, exchange couplings and magnons", "method": {"name": "r²SCAN linear response, with a classical Monte Carlo", "program": "The DFT code and UppASD 6.0.2"}, "notes": ["These values belong to the calculated collinear order, which may well not be the real one, and another order would have others.", "The spins are turned slightly, with all the electrons free to relax, and the energy is mapped on E = −Σ J e·e over pairs of unit vectors, so a positive J favours parallel spins.", "The Curie–Weiss temperature is much rougher than an ordering temperature, and can have the wrong sign where couplings compete.", "A coupling's neighbours are the number of such pairs that an atom of its first site has, on average.", "An element's sites are numbered as they come in the structure.", "The remaining notes are on the crystal's structure and ground state.", "r²SCAN can give a metal moments that are too large, or that the real one lacks, and can choose the wrong order."], "caution": "Some of these results are doubtful; see the notes after them.", "values": {"curie_temperature_K": 82, "mean_field_temperature_K": 133, "curie_weiss_temperature_K": 133, "model_keeps_the_order": true, "magnon_bandwidth_meV": 261, "spin_wave_stiffness_meV_Å2": 338, "exchange_stiffness_pJ_per_m": 0.82, "mean_spins_with_what_they_induce_μB": {"F1": 0.5}, "chief_couplings": [{"pair": "F1–F1", "distance_Å": 2.69, "neighbours": 1, "J_meV": 13.6}, {"pair": "F1–F1", "distance_Å": 2.92, "neighbours": 1, "J_meV": 0.7}, {"pair": "F1–F1", "distance_Å": 3.85, "neighbours": 2, "J_meV": 5.5}, {"pair": "F1–F1", "distance_Å": 4.7, "neighbours": 2, "J_meV": 0.5}, {"pair": "F1–F1", "distance_Å": 8.16, "neighbours": 2, "J_meV": 1.1}, {"pair": "F1–F1", "distance_Å": 8.16, "neighbours": 2, "J_meV": 0.0}, {"pair": "F1–F1", "distance_Å": 8.96, "neighbours": 4, "J_meV": 0.6}]}, "structure": {"cell": {"a": 3.853, "b": 5.603, "c": 7.629}, "sites": [["Na", "1a", 0, 0, 0], ["Sr", "1c", 0, 0, 0.5], ["Cd", "2t", 0.5, 0.5, 0.24], ["F", "2o", 0.5, 0.2603, 0], ["F", "2p", 0.5, 0.2692, 0.5], ["F", "4u", 0, 0.2656, 0.2428]], "relaxed_in": "r²SCAN", "starting_structure": "a calculated one from the Alexandria database"}, "ground_state": {"method": "r²SCAN", "program": "dft", "energy_above_hull_meV_per_atom": 60, "magnetic_order": "ferromagnetic", "kind_of_order_is_decided_in_this_method": false}, "notes_on_the_results": {"notes": ["No d or f shell in it has a moment of over 0.25 μB, so the model takes the atoms with the largest moments for its spins. Such moments needn't act as rigid spins, so its temperatures may be far off.", "An oxide or a halide without a gap is often a false metal, whose couplings can be far from the real crystal's.", "In this calculation it is a metal. The moment on F3 (0.10 μB) counts as induced, and not as a spin. Induced moments are by Hirshfeld's partitioning.", "All of one atom's couplings add up to: F1 +34.4 meV. The model fades them out between 12 and 24 Å, and each sum is of the faded ones, though the chief couplings are given whole.", "In the model this order is stable against every small turn, so no spiral, canting or other order lies lower.", "Moments this small change their size as they turn, which the model leaves out, so the temperatures may be wrong by a factor of two or more.", "The magnons are from linear spin-wave theory without anisotropy. Their stiffness is the geometric mean of three principal values that run from 72 to 860 meV Å². The higher magnons would be broadened by the electrons' spin flips. The model holds these small moments at a fixed size, so its magnons may be far off.", "The response is on a k-mesh of 819 points, with a smearing of 0.1 eV.", "A metal's distant couplings converge slowly. In our test on 142 metals of up to 16 atoms, by the force theorem, a k-mesh 1.5 times as fine, with the couplings faded out by 36 Å, changed the mean-field temperature by a median 1%. It changed those stiffnesses and magnon speeds that we would give as values by a median 3%, and one in ten by over 14%, and it reversed the order's stability against small turns in 9 of the metals.", "The remaining notes are on the crystal's structure and ground state.", "The magnetic order is undecided, since the lowest states are too close to rank with confidence.", "The ground state's Fermi level lies about 0.3 eV below a gap of about 4.9 eV, with 1 hole between them for every 12 atoms. The crystal's carriers and moments are those of holes in its anions' p bands. A functional without exact exchange spreads such holes too far, and so can a hybrid on the same symmetric structure. A real crystal would probably trap them, on single anions or in bonds between two, and not be a magnetic metal."]}, "run_times": {"this_property": ["r²SCAN single point (12 atoms, 96 k-points, spin-polarised, light settings): 20 s on 4 vCPUs (Intel Xeon).", "r²SCAN single point with exchange couplings (12 atoms, 819 k-points, spin-polarised): 7.3 min on 8 vCPUs (Intel Xeon).", "UppASD, classical Heisenberg Monte Carlo temperature scan with the model's ground state and spin waves (2 spins and 702 couplings per cell, supercells of some thousands of spins): 3.6 min on 2 vCPUs (AMD EPYC).", "Together these used 67 vCPU-minutes."]}}